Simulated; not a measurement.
{"formula": "BaCdGa4O8", "space_group": "Imm2", "property": "band gap", "method": {"name": "HSE06, without phonons or spin–orbit coupling, but for the values that name the coupling", "program": "dft", "known_error": "In our tests on crystals other than halides to which it gave 4 to 6 eV, HSE06 missed 14 measured band gaps by 0.4 eV on average, nearly always too narrow, and 28 edges of absorption by as much, either way."}, "notes": ["HSE06's band edges were sought on its k-mesh, at points where the ground state's bands lie at or near their edges, and where its own levels pointed to a narrower gap. So a place that symmetry doesn't fix is usually taken from those bands, and is only rough.", "Coordinates of k are in the reciprocal axes of the conventional cell."], "values": {"band_gap_eV": 4.05, "gap_type": "indirect", "valence_top_at": "near k = (0, 0.35, 0)", "conduction_bottom_at": "Γ", "least_direct_gap_eV": 4.1, "least_direct_gap_at": "Γ", "band_gap_with_spin_orbit_eV": 4.05}, "structure": {"cell": {"a": 8.156, "b": 9.144, "c": 5.135}, "sites": [["Ba", "2a", 0, 0, 0], ["Cd", "2b", 0, 0.5, 0.4211], ["Ga", "8e", 0.2092, 0.3338, 0.9465], ["O", "4c", 0.1852, 0, 0.5521], ["O", "4d", 0, 0.3279, 0.0824], ["O", "8e", 0.2027, 0.3353, 0.5868]], "relaxed_in": "r²SCAN", "starting_structure": "a calculated one, made by putting other elements into a structure from the Materials Project or the Crystallography Open Database and relaxing it with the learned potential PET-OMat"}, "ground_state": {"method": "r²SCAN", "program": "dft", "energy_above_hull_meV_per_atom": 22, "band_gap_eV": 3.0, "magnetic_order": "none"}, "notes_on_the_results": {"notes": ["At their nearest, the two edges' k-points lie 0.24 Å⁻¹ apart.", "Spin–orbit coupling doesn't change the gap in r²SCAN on this structure, and so is taken not to change HSE06's."]}, "run_times": {"this_property": ["HSE06 single point with band energies (14 atoms, 32 k-points, bands at 3 k-points): 30 s on 16 vCPUs (Intel Xeon).", "r²SCAN+SOC single point with band energies (14 atoms, 45 k-points, with a search for the band edges over many further k-points): 38 s on 16 vCPUs (Intel Xeon).", "Together these used 18 vCPU-minutes.", "Of these, the runs added for a study of the band edges with spin–orbit coupling (methods run: r²SCAN+SOC) used 10 vCPU-minutes.", "A calculation may also rest on runs that weren't added for it."]}}